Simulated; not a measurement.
{"formula": "RbCaSb", "space_group": "P4/nmm", "property": "Bader charges", "method": {"name": "r²SCAN+rVV10, with Bader's analysis of the density", "program": "our DFT code", "known_error": "In our tests on over 100 crystals, our DFT code's and VASP's mean charges of an element differed by 0.01 e in the median, and by about 0.3 e at most, in perchlorates, where our DFT code's match a calculation with all the electrons."}, "notes": ["A Bader charge is not an oxidation state: in a salt it's usually smaller, and in an alloy it also counts how the atoms share the space.", "Our own script averages the atoms' charges, and gives any maximum of the density on a bond between two like atoms of a non-metal or metalloid to those atoms.", "The values leave out spin–orbit coupling.", "The remaining notes are on the crystal's structure and ground state.", "The gap in r²SCAN+rVV10 is typically 20 to 30% too narrow, by our tests."], "values": {"mean_charges_e": {"Rb": 0.74, "Ca": 1.36, "Sb": -2.1}, "mean_basin_volumes_Å3": {"Rb": 34.4, "Ca": 16.7, "Sb": 68.8}}, "structure": {"origin_choice": 2, "cell": {"a": 5.354, "c": 8.433}, "sites": [["Rb", "2c", 0.25, 0.25, 0.365], ["Ca", "2a", 0.75, 0.25, 0], ["Sb", "2c", 0.25, 0.25, 0.803]], "relaxed_in": "r²SCAN+rVV10", "starting_structure": "a calculated one from the Materials Project"}, "ground_state": {"method": "r²SCAN+rVV10", "program": "our DFT code", "energy_above_hull_meV_per_atom": 0, "magnetic_order": "none"}, "run_times": {"this_property": ["Our DFT code, r²SCAN+rVV10 single point with Bader charges (6 atoms, 150 k-points): 12 s on 4 vCPUs (AMD EPYC)."]}}